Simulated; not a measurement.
{"formula": "Sc5Ga3", "space_group": "P6_3/mcm", "property": "dilute substitutional solute", "of": {"solute": "Te"}, "method": {"name": "r²SCAN supercell, relaxed in a fixed cell and corrected for its strain", "program": "dft", "known_error": "In pure non-magnetic metals, plain r²SCAN missed 22 measured heats of solution by 0.13 eV on average and up to 0.5, 32 changes of volume by 0.6 Å³ and up to 3.8, with transition metals' the worst, and 18 bindings with a vacancy by 0.07 eV and up to 0.2, and all three heats at saturation were 0.3 to 0.7 eV too high; no compound was checked."}, "notes": ["One atom of Te took the place of one of Ga or Sc in a supercell of 48 atoms that repeats every 10.0 Å, and the atoms were relaxed in the fixed cell. Each of three unlike sites was calculated.", "An element's sites are numbered in the order in which the structure lists them.", "The remaining notes are on the crystal's structure and ground state.", "A real form can lie above another if it is made at high pressure or temperature. DFT can also misrank two forms, as r²SCAN puts rutile above anatase, and hcp Co above bcc."], "caution": "The crystal's structure or ground state is in some doubt; see the notes after the results.", "structure": {"cell": {"a": 8.079, "c": 5.944}, "sites": [["Sc", "4d", "1/3", "2/3", 0], ["Sc", "6g", 0.2449, 0, 0.25], ["Ga", "6g", 0.6028, 0, 0.25]], "relaxed_in": "r²SCAN", "starting_structure": "a calculated one from the Materials Project"}, "values": {"heat_of_solution_from_its_element_eV": null, "heat_of_solution_at_saturation_eV": null, "change_of_volume_Å3_per_solute_atom": null}, "ground_state": {"method": "r²SCAN", "program": "dft", "energy_above_hull_meV_per_atom": 19, "magnetic_order": "none"}, "notes_on_the_results": {"notes": ["With the Te on Ga, a check fails. The crystal itself has a lower form, into which the defect lets it relax. With the atom put back, the supercell of 48 atoms relaxes to 7 meV per atom under the crystal, or 0.31 eV in all. There Ga has moved furthest, by 0.32 Å, and to within 0.1 Å the space group is C2/m. In a metal, so small a gain may come from the sampling of k-points. So the numbers below are only as calculated, and none counts as a value.", "Its heat of solution on Ga is −3.23 eV, counted from trigonal Te (space group P3_121), so dissolving it gives off heat. That is for the growth of the host that favours the solute most, with a chemical potential, counted from the element at 0 K, of −1.54 eV for Ga, in equilibrium with solid Sc₂Ga (structure by analogy) and solid Sc₃Ga₂ from the Materials Project. The heat would be −0.64 eV on Sc2 and 0.80 eV on Sc1, in the growth that favours each. At saturation the heat on Ga is −0.43 eV, with chemical potentials, counted from the elements at 0 K, of −2.80 eV for Te and −1.54 eV for Ga, in equilibrium with solid Sc₂Ga (structure by analogy), solid Sc₃Ga₂ from the Materials Project and solid Sc₅Ga₂Te₂ from Alexandria. That heat depends on how stable solid Sc₂Ga and solid Sc₅Ga₂Te₂ really are, for which only a predicted structure was used. With little or no cost even then, it may dissolve far beyond the dilute limit, or form a compound that isn't listed.", "With the Te on Ga, relaxing moves the nearest atoms: 9 Sc by between 0.04 Å inwards and 0.18 Å outwards. The Te ends 0.06 Å off the site, and as nearest neighbours has 9 Sc at 2.90 to 3.25 Å and 1 Ga at 3.35 Å. By the cell's stress and the host's bulk modulus, each atom of Te would swell the crystal by 4.9 Å³, or 23% of a mean atom's volume. The solute is set against the supercell relaxed without it, which lies 0.31 eV under the undistorted crystal. The Te has next to no moment.", "With the Te on Sc2, a check fails. The crystal itself has a lower form, into which the defect lets it relax. With the atom put back, the supercell of 48 atoms relaxes to 7 meV per atom under the crystal, or 0.31 eV in all. There Ga has moved furthest, by 0.32 Å, and to within 0.1 Å the space group is C2/m. In a metal, so small a gain may come from the sampling of k-points. With the Te on Sc1, a check fails. The crystal itself has a lower form, into which the defect lets it relax. With the atom put back, the supercell of 48 atoms relaxes to 7 meV per atom under the crystal, or 0.33 eV in all. There Ga has moved furthest, by 0.29 Å, and to within 0.1 Å the space group is C2/c. In a metal, so small a gain may come from the sampling of k-points. That bears only on a much dearer site's figure.", "No site between the atoms was calculated. Each cell was relaxed again after the Te had been pushed 0.3 Å off its place, so that no symmetry could hold it. That lowered the cell's energy by 0.22 eV for the lone Te on Sc1, and the results above are for that form. A lower form may still have been missed. Zero-point motion and the entropy of vibrations are left out.", "The remaining notes are on the crystal's structure and ground state.", "Another structure of this formula, one from the Materials Project in space group C2/m, lies 10 meV per atom below the crystal."]}, "run_times": {"this_property": ["Choice of a supercell: 2 s on 16 vCPUs (AMD EPYC).", "r²SCAN single point, 14 runs: from 50 s (16 atoms, 525 k-points) to 23 min (48 atoms, 3×3×3 k-mesh, spin-polarised) on 16 vCPUs, summing to 87 min.", "r²SCAN relaxation in a fixed cell, 12 runs (48 atoms, 3×3×3 k-mesh): from 33 s (7 steps) to 12 min (spin-polarised, 5 steps) on 16 vCPUs, summing to 33 min.", "Together these used 32 vCPU-hours.", "Its runs, timed or not, include those on the perfect crystal, but not any shared ones behind its elements' energies and its competing phases."]}}